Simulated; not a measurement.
{"formula": "Ag2Zn7", "space_group": "Cmcm", "property": "relaxed structure and formation energy", "method": {"name": "r²SCAN", "program": "dft", "known_error": "On alloys and other crystals with few anions or none in our tests, it missed measured formation enthalpies by 0.05 eV per atom and volumes by 1.5% on average. Its competing phases and elements may have used any of our builds. Put on one zero, their energies agreed within 0.13 meV per atom in nine of ten, but about one magnetic run in fifty ended in another state."}, "notes": ["A learned potential took the relaxation's first steps, and DFT finished it. No distortion of lower symmetry was looked for, except any that an order of spins or orbitals brings, so the crystal may be unstable against one.", "The hull is built from a list of measured and predicted phases of these elements, in the same method. Most of those were relaxed by a learned potential and then loosely by DFT, which in a few left the potential's cell as it was.", "In our tests the cohesive energies of 22 transition metals missed by 0.4 eV per atom on average, and a compound carries its elements' errors in proportion.", "The states at the Fermi level are averaged over about 0.1 eV.", "A label such as Zn1 counts that element's sites, in the structure's order.", "The formation energy is relative to fcc Ag and hcp Zn."], "caution": "Some of these results are doubtful; see the notes after them.", "values": {"formation_energy_eV_per_atom": -0.039, "energy_above_hull_meV_per_atom": 0, "cohesive_energy_eV_per_atom": 1.82, "band_gap_eV": 0.0, "states_at_fermi_level_per_eV_per_atom": 0.19, "unenhanced_sommerfeld_coefficient_mJ_per_K2_per_mol_of_atoms": 0.44, "density_g_per_cm3": 8.45, "volume_Å3_per_atom": 14.71, "magnetic_order": "none", "dimensions_of_bonding": 3, "is_polar": false, "nearest_neighbours_Å": {"Zn–Zn": 2.67, "Ag–Zn": 2.71}, "neighbours": {"Ag": "11 Zn at 2.71 to 2.83 Å and 1 Ag at 2.87 Å [anticuboctahedron]", "Zn1": "10 Zn at 2.69 to 2.98 Å and 2 Ag at 2.73 Å [anticuboctahedron]", "Zn2": "10 Zn at 2.67 to 3.00 Å and 2 Ag at 2.71 Å [anticuboctahedron]", "Zn3": "8 Zn at 2.67 to 2.84 Å and 4 Ag at 2.75 to 2.83 Å [anticuboctahedron]"}, "lowest_mixture_of_other_formulas": [{"formula": "AgZn5", "space_group": "P-62m", "share_of_atoms": 0.667, "formation_energy_eV_per_atom": -0.032, "structure_is_from": "OQMD"}, {"formula": "AgZn2", "space_group": "Fd-3m", "share_of_atoms": 0.333, "formation_energy_eV_per_atom": -0.048, "structure_is_by_analogy": true}], "energy_above_that_mixture_meV_per_atom": -2}, "structure": {"cell": {"a": 8.423, "b": 4.831, "c": 13.016}, "sites": [["Ag", "8f", 0, 0.1768, 0.0884], ["Zn", "4c", 0, 0.8162, 0.25], ["Zn", "8g", 0.1781, 0.3479, 0.25], ["Zn", "16h", 0.1688, 0.3305, 0.5833]], "relaxed_in": "r²SCAN", "before_relaxation": {"source": "a calculated one from the Open Quantum Materials Database", "space_group": "Cmcm", "cell": {"a": 8.815, "b": 4.995, "c": 12.649}, "sites": [["Ag", "8f", 0, 0.1813, 0.1235], ["Zn", "4c", 0, 0.7022, 0.25], ["Zn", "8g", 0.238, 0.4143, 0.25], ["Zn", "16h", 0.1563, 0.3122, 0.5718]]}}, "notes_on_the_results": {"notes": ["The crystal's relaxation moved far from the starting structure.", "Another structure of this formula, one from OQMD in space group Cmcm too but with its atoms arranged differently, lies 23 meV per atom above the crystal.", "No lower state came from starting with parallel spins."]}, "run_times": {"relaxation_and_ground_state": ["The learned potential PET-MAD, first guess at the structure, which DFT may not use (18 atoms): 8 s on 4 vCPUs (AMD EPYC).", "r²SCAN single point, 2 runs (18 atoms): 16 s (120 k-points, light settings) and 29 s (48 k-points, spin-polarised) on 4 vCPUs (Intel Xeon).", "r²SCAN single point, 3 runs (18 atoms): from 8 s to 13 s (both of those: 120 k-points, spin-polarised, light settings) on 16 vCPUs (AMD EPYC), summing to 33 s.", "r²SCAN relaxation, 2 runs (18 atoms): 21 s (320 k-points, 5 steps) and 29 s (192 k-points, 9 steps) on 16 vCPUs (AMD EPYC).", "r²SCAN single point with band energies (18 atoms, 192 k-points, bands at 170 k-points): 15 s on 16 vCPUs (AMD EPYC).", "Together these used 30 vCPU-minutes."]}}